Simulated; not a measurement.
{"material": "amorphous Si₈₅B₁₅ oxynitride with 75% N", "family": "silicate glasses and oxynitrides", "design": {"base": "Si", "second": "B", "second_percent": 15, "third": null, "third_percent": 0, "fourth": null, "fourth_percent": 0, "nitrogen": 75}, "nominal_atomic_percent": {"B": 6.25, "N": 43.75, "O": 14.58, "Si": 35.42}, "method": "One cell of this glass, which learned potentials quenched from the melt and DFT then relaxed. One cell's values scatter about the glass's. Springs kept the hot anions from pairing. So fast a quench leaves more disorder than a real glass has, and the composition may really crystallise or unmix. VASP then calculated the cells in r²SCAN+rVV10 at one k-point, without spin. A cell counts as relaxed if no force is over 0.15 eV/Å. A learned potential proposes how the ions follow a strain or a field, and directions in which it slides are pinned. That can leave one cell's modulus a fifth too high. The moduli are Voigt's averages, an upper bound. Neighbours are counted within 1.32 times the cation's usual distance to its three nearest anions, and their means are over the cations. The mean bond length averages each kind of bond's median. The formation energy is from the elements' crystals and molecules, whose runs had their own cutoff and k-meshes, with no correction. The electrons' responses are plain r²SCAN's. The spectrum is of independent electrons on a finer mesh, with the empty bands raised by HSE06's shift. Tauc's line is fitted where α is 30,000 to 200,000 per cm, and no gap is given where it ends well below the cells' lowest transitions. The index is at 633 nm, from ε∞ in a finite field, with that spectrum's dispersion.", "check_against_measurements": {"summary": "Against measurements on dense films and bulk glasses of oxides and oxynitrides, this method's mean error, and its root-mean-square error in a change, were: density 1% low and 5% (45 cases); Young's modulus 18% low and 21% (29 cases); index 1% high and 3% (34 cases); dielectric constant κ 3% low and 37% (76 cases); Tauc gap 13% low and 23% (31 cases, and 1 with no value). Over amorphous materials of all sorts, they were 1% high and 2% for 50 bond lengths, and 1% high and 13% for 53 coordination numbers. No formation energy or thermal conductivity was compared.", "properties": {"density": {"bar": "met", "least_change_taken_as_resolved": "12%"}, "Young's modulus": {"bar": "missed, with an error in a change of 21% (23% among films), against a bar of 11% and 64% for predicting no change", "least_change_taken_as_resolved": "26%"}, "refractive index": {"bar": "missed, with an error in a change of 4.1% among films, against a bar of 3.5% and 19% for predicting no change", "least_change_taken_as_resolved": "7%"}, "dielectric constant κ": {"bar": "missed, with an error in a change of 37% (45% among films), against a bar of 15% and 90% for predicting no change", "least_change_taken_as_resolved": "45%"}, "Tauc gap": {"bar": "missed, with an error in a change of 23%, against a bar of 9% and 39% for predicting no change", "least_change_taken_as_resolved": "26%"}, "mean bond length": {"bar": "missed, with an error in a change of 2.7% among films, against a bar of 2% and 22% for predicting no change", "least_change_taken_as_resolved": "4%"}, "mean coordination number": {"bar": "missed, with an error in a change of 13% (15% among films), against a bar of 10% and 69% for predicting no change", "least_change_taken_as_resolved": "17%"}}}, "atoms_in_the_cell": {"B": 6, "N": 42, "O": 14, "Si": 34}, "density_g_per_cm3": 2.894, "youngs_modulus_gpa": 219.792, "mean_coordination": 3.85, "mean_bond_length_angstrom": 1.686, "formation_energy_ev_per_atom": -1.452, "static_dielectric_constant": 7.172, "refractive_index": 1.912, "tauc_gap_ev": 4.864, "bulk_modulus_gpa": 156.157, "shear_modulus_gpa": 86.846, "electronic_dielectric_constant": 3.568, "hse06_gap_between_levels_at_gamma_ev": 5.195, "failures": [], "structure_from_the_learned_potential": {"cubic_cell_side_angstrom": 10.17, "positions_angstrom": {"B": [[8.816, 8.186, 6.582], [6.751, 3.659, 7.963], [8.094, 1.79, 8.301], [2.446, 4.116, 1.008], [8.912, 6.41, 5.09], [8.39, 0.647, 5.785]], "N": [[0.775, 3.782, 8.781], [5.469, 3.171, 8.53], [9.686, 7.446, 5.706], [7.91, 0.849, 7.217], [9.765, 0.259, 5.638], [7.999, 1.114, 9.655], [3.902, 8.301, 7.861], [1.798, 3.114, 1.866], [7.452, 8.152, 3.472], [4.801, 5.235, 4.797], [7.491, 5.447, 2.085], [1.805, 5.473, 0.896], [8.995, 2.717, 2.778], [3.546, 3.894, 0.131], [3.756, 2.598, 3.777], [3.904, 9.994, 2.932], [0.33, 0.897, 8.479], [6.334, 4.585, 6.931], [3.779, 5.439, 7.958], [3.848, 6.924, 0.016], [9.327, 8.706, 7.82], [7.463, 8.539, 6.346], [2.55, 6.831, 5.844], [8.148, 3.299, 8.178], [9.544, 5.938, 9.096], [6.75, 0.33, 1.944], [4.974, 8.021, 5.244], [9.683, 4.01, 0.841], [1.818, 8.364, 1.554], [7.648, 0.796, 4.502], [1.641, 1.263, 3.847], [3.072, 1.804, 8.556], [9.582, 9.765, 2.8], [6.56, 3.505, 4.244], [1.542, 8.853, 4.195], [7.427, 6.275, 5.126], [5.094, 1.462, 0.511], [9.442, 5.603, 4.022], [6.97, 3.238, 1.083], [3.572, 0.432, 5.76], [3.389, 7.065, 3.025], [9.841, 8.857, 0.028]], "O": [[1.468, 9.065, 6.749], [3.99, 3.099, 6.326], [8.953, 3.068, 5.273], [6.358, 8.627, 8.948], [0.215, 1.238, 0.839], [1.491, 7.154, 8.454], [1.318, 3.933, 4.48], [9.946, 4.89, 6.526], [5.557, 10.157, 7.111], [9.533, 7.173, 1.968], [4.88, 4.555, 2.271], [5.804, 5.384, 10.035], [4.566, 9.139, 0.574], [1.594, 2.141, 6.664]], "Si": [[4.707, 4.173, 7.281], [4.922, 3.829, 3.734], [3.362, 0.931, 4.125], [1.242, 7.912, 5.576], [3.906, 6.704, 4.657], [8.354, 6.627, 2.93], [0.107, 8.577, 1.659], [7.942, 2.462, 4.135], [4.416, 9.219, 6.457], [9.6, 0.382, 9.859], [6.679, 7.836, 5.004], [4.205, 5.366, 9.623], [2.882, 6.909, 7.586], [3.195, 1.768, 6.8], [4.3, 2.459, 9.582], [7.847, 9.836, 3.124], [9.997, 4.304, 4.986], [6.459, 4.909, 5.299], [4.756, 8.276, 9.394], [2.737, 8.668, 2.972], [10.096, 7.608, 8.921], [0.155, 2.64, 1.618], [5.015, 0.118, 1.598], [0.478, 4.99, 10.067], [2.716, 6.892, 1.324], [1.383, 2.261, 8.313], [6.827, 1.59, 0.705], [2.07, 2.875, 3.515], [0.204, 9.978, 7.187], [6.154, 4.721, 1.287], [9.498, 4.437, 8.028], [6.957, 9.546, 7.662], [0.473, 0.054, 4.114], [8.329, 3.972, 1.775]]}}, "structure_relaxed_by_dft": {"cubic_cell_side_angstrom": 10.167, "positions_angstrom": {"B": [[8.815, 8.174, 6.579], [6.748, 3.668, 7.958], [8.092, 1.79, 8.293], [2.448, 4.11, 1.012], [8.917, 6.407, 5.092], [8.39, 0.651, 5.784]], "N": [[0.768, 3.777, 8.781], [5.46, 3.186, 8.526], [9.687, 7.448, 5.697], [7.906, 0.854, 7.214], [9.765, 0.259, 5.637], [8.001, 1.118, 9.653], [3.91, 8.295, 7.868], [1.799, 3.109, 1.866], [7.446, 8.158, 3.465], [4.799, 5.233, 4.801], [7.484, 5.447, 2.078], [1.8, 5.47, 0.893], [8.967, 2.702, 2.759], [3.539, 3.89, 0.13], [3.762, 2.589, 3.766], [3.907, 9.988, 2.93], [0.334, 0.887, 8.481], [6.339, 4.595, 6.925], [3.773, 5.442, 7.95], [3.84, 6.921, 0.012], [9.324, 8.696, 7.814], [7.463, 8.529, 6.347], [2.557, 6.835, 5.847], [8.143, 3.298, 8.169], [9.543, 5.937, 9.081], [6.75, 0.337, 1.944], [4.967, 8.025, 5.244], [9.687, 4.011, 0.85], [1.815, 8.356, 1.559], [7.648, 0.793, 4.5], [1.647, 1.258, 3.849], [3.069, 1.809, 8.554], [9.584, 9.756, 2.804], [6.554, 3.503, 4.243], [1.548, 8.852, 4.197], [7.428, 6.281, 5.09], [5.091, 1.454, 0.508], [9.449, 5.6, 4.027], [6.953, 3.245, 1.073], [3.579, 0.433, 5.764], [3.392, 7.059, 3.029], [9.849, 8.856, 0.028]], "O": [[1.476, 9.058, 6.747], [3.992, 3.097, 6.315], [8.962, 3.062, 5.256], [6.365, 8.628, 8.956], [0.215, 1.233, 0.846], [1.493, 7.166, 8.467], [1.335, 3.924, 4.489], [9.945, 4.888, 6.525], [5.559, 10.152, 7.118], [9.523, 7.175, 1.969], [4.866, 4.568, 2.277], [5.792, 5.392, 10.034], [4.582, 9.117, 0.592], [1.586, 2.134, 6.662]], "Si": [[4.706, 4.184, 7.265], [4.918, 3.829, 3.738], [3.367, 0.924, 4.127], [1.242, 7.906, 5.57], [3.904, 6.707, 4.663], [8.343, 6.625, 2.936], [0.106, 8.576, 1.66], [7.934, 2.458, 4.129], [4.415, 9.217, 6.462], [9.596, 0.379, 9.858], [6.674, 7.846, 4.996], [4.194, 5.362, 9.615], [2.879, 6.913, 7.591], [3.193, 1.769, 6.803], [4.299, 2.464, 9.58], [7.849, 9.838, 3.123], [10.006, 4.307, 4.981], [6.463, 4.914, 5.293], [4.76, 8.269, 9.398], [2.735, 8.664, 2.973], [10.091, 7.609, 8.919], [0.152, 2.638, 1.625], [5.018, 0.117, 1.599], [0.471, 4.994, 10.064], [2.711, 6.883, 1.324], [1.377, 2.254, 8.314], [6.825, 1.594, 0.703], [2.074, 2.866, 3.51], [0.212, 9.974, 7.183], [6.143, 4.73, 1.289], [9.488, 4.434, 8.024], [6.965, 9.54, 7.664], [0.475, 0.054, 4.118], [8.32, 3.971, 1.76]]}}, "run_times": ["melt and quench on the learned potential PET-MAD-S 1.6 (with VASP's single points, to correct its pressure), 5 runs (96 to 103 atoms): 5,996 to 6,581 s each on 4 vCPUs (AMD EPYC).", "r²SCAN+rVV10 relaxation in VASP, 6 runs (96 to 103 atoms): 166 to 483 s each on 16 vCPUs (AMD EPYC, Intel Xeon).", "r²SCAN response to a field in VASP, 4 runs (96 to 103 atoms): 646 to 1,127 s each on 16 vCPUs (AMD EPYC).", "r²SCAN+rVV10 force constants in VASP, 4 runs (96 to 103 atoms): 278 to 650 s each on 16 vCPUs (AMD EPYC, Intel Xeon).", "r²SCAN+rVV10 elastic constants in VASP, 6 runs (96 to 103 atoms): 389 to 716 s each on 16 vCPUs (AMD EPYC, Intel Xeon).", "HSE06 levels in VASP, 4 runs (96 to 103 atoms): 82 to 117 s each on 16 vCPUs (AMD EPYC).", "r²SCAN optical spectrum in VASP, 4 runs (96 to 103 atoms): 309 to 516 s each on 16 vCPUs (AMD EPYC, Intel Xeon).", "melt and quench on the learned potential PET-MAD-S 1.6 (101 atoms): 6,963 s on 4 vCPUs (AMD EPYC)."]}